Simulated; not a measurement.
{"formula": "Ni3GeSe2S2", "space_group": "C2", "property": "band gap and magnetic moments under pressure", "method": {"name": "r²SCAN, from cells of slightly less and more volume with the shape and atoms relaxed, at 0 K", "program": "dft", "known_error": "In our tests of r²SCAN on nine mostly stiff crystals without moments, the gap's dE/d ln V was on average 1.0 eV from the measured one and its dE/dP 7 meV per GPa, though a soft crystal's error per GPa can be many times that, and those tests say nothing of a magnet's slopes."}, "notes": ["The remaining notes are on the crystal's structure and ground state.", "r²SCAN's large moments can open a gap in a chalcogenide or pnictide of Fe, Co or Ni that is really a metal, as FeSe is, though a real gap may also be over twice as wide.", "r²SCAN can choose the wrong magnetic order, or give one to a crystal that really has none."], "caution": "Some of these results are doubtful; see the notes after them.", "structure": {"cell": {"a": 11.891, "b": 5.171, "c": 5.372, "beta": 115.61}, "sites": [["Ni", "2a", 0, 0, 0], ["Ni", "4c", 0.2483, 0.4447, 0.2158], ["Ge", "2b", 0, 0.4591, 0.5], ["Se", "4c", 0.1311, 0.7249, 0.3631], ["S", "4c", 0.1257, 0.2086, 0.8657]], "relaxed_in": "r²SCAN", "starting_structure": "a calculated one from the Open Quantum Materials Database"}, "values": {"gap_slope_with_pressure_meV_per_GPa": -20.4, "gap_slope_with_log_volume_eV": 1.51, "least_direct_gap_slope_with_log_volume_eV": 1.6, "log_moment_slope_with_log_volume": 1.47, "hydrostatic_bulk_modulus_GPa": 74.3}, "ground_state": {"method": "r²SCAN", "program": "dft", "energy_above_hull_meV_per_atom": 84, "band_gap_eV": 0.08, "magnetic_order": "antiferromagnetic"}, "notes_on_the_results": {"notes": ["With 1% less and more volume (steps of 0.01 in ln V), and the shape and atoms relaxed, in the same magnetic order, the pressure changes by +0.76 and −0.72 GPa, which is a bulk modulus of 74.3 GPa. Each 1% of volume changes a by 0.30%, b by 0.41% and c by 0.29%, and the angles too.", "The r²SCAN gap changes by −15 meV when squeezed and by +15 meV when stretched, so dE/d ln V is 1.51 eV and dE/dP is −20.4 meV per GPa.", "The least direct gap changes by −16 meV when squeezed and by +16 meV when stretched, so its dE/d ln V is 1.60 eV and its dE/dP is −21.6 meV per GPa.", "The integral of the spin density's size, which is 0.44 μB per atom, changes by −1.51% when squeezed and by +1.42% when stretched, so d ln m/d ln V is 1.47.", "Its elastic constants didn't settle whether the structure is mechanically stable, and these results are for it with its symmetry kept."]}, "run_times": {"this_property": ["r²SCAN relaxation in a fixed cell, 9 runs (16 atoms, 144 k-points, spin-polarised): from 29 s (1 step) to 73 s (4 steps) on 16 vCPUs (AMD EPYC), summing to 7.3 min.", "r²SCAN single point with band energies, 3 runs (16 atoms, 144 k-points, bands at 161 k-points, spin-polarised): 76 to 79 s each on 16 vCPUs (AMD EPYC), summing to 3.9 min.", "Together these used 3.0 vCPU-hours."]}}